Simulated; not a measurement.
{"formula": "K2Ba2O3", "space_group": "C2/m", "property": "spin–orbit splittings at the band edges", "method": {"name": "r²SCAN with spin–orbit coupling", "program": "dft", "known_error": "In our tests on 11 semiconductors with no atom heavier than tellurium, r²SCAN's split-off energies were typically 5% under the measured ones (in Carrier and Wei, arXiv:cond-mat/0403409), while its gaps are usually too narrow, and its spin splittings have had only one test against measurement (Sakano et al., arXiv:1205.3005)."}, "notes": ["The bands, and so the gap, were made self-consistent with spin–orbit coupling, with no atom moved.", "The crystal has an inversion, which with time reversal keeps every level twofold, so no band's spins are split.", "Coordinates of k are in the reciprocal axes of the conventional cell.", "The remaining notes are on the crystal's structure and ground state.", "The gap in r²SCAN+rVV10 is typically 20 to 30% too narrow, by our tests."], "caution": "The crystal's structure or ground state is in some doubt; see the notes after the results.", "structure": {"cell": {"a": 13.156, "b": 3.906, "c": 6.727, "beta": 105.27}, "sites": [["K", "4i", 0.1568, 0, 0.3576], ["Ba", "4i", 0.3765, 0, 0.102], ["O", "2a", 0, 0, 0], ["O", "4i", 0.2327, 0, 0.7703]], "relaxed_in": "r²SCAN+rVV10", "starting_structure": "a calculated one from the Alexandria database"}, "values": {"r²SCAN_gap_without_the_coupling_eV": 1.37, "r²SCAN_gap_with_the_coupling_eV": 1.34, "valence_top_at": "zone-boundary point k = (0.5, 0.5, −0.5)", "conduction_bottom_at": "Γ", "valence_spin_splitting_meV": 0, "valence_spin_splitting_coefficient_α_eV_Å": 0, "conduction_spin_splitting_meV": 0, "conduction_spin_splitting_coefficient_α_eV_Å": 0}, "ground_state": {"method": "r²SCAN+rVV10", "program": "dft", "energy_above_hull_meV_per_atom": 50, "magnetic_order": "none"}, "notes_on_the_results": {"notes": ["Without the coupling, neither edge is a threefold level that lies clear of the other bands, so no split-off energy is given.", "The remaining notes are on the crystal's structure and ground state.", "Learned potentials relaxed some other structures of this formula and put them higher, and DFT didn't calculate them, so one may still be lower."]}, "run_times": {"this_property": ["r²SCAN single point, 2 runs (7 atoms): 6 s (72 k-points) and 12 s (240 k-points) on 4 vCPUs (Intel Xeon).", "r²SCAN single point with band energies, 2 runs (7 atoms, 72 k-points): 8 s (bands at 19 k-points) and 15 s (bands at 113 k-points) on 4 vCPUs (Intel Xeon).", "r²SCAN+SOC single point with band energies (7 atoms, 72 k-points, with a search for the band edges over many further k-points): 22 s on 16 vCPUs (Intel Xeon).", "Together these used 8.6 vCPU-minutes."]}}